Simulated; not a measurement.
{"formula": "Mg3AuZn2", "space_group": "P4/mmm", "property": "relaxed structure and formation energy", "method": {"name": "r²SCAN", "program": "dft", "known_error": "On alloys and other crystals with few anions or none in our tests, it missed measured formation enthalpies by 0.05 eV per atom and volumes by 1.5% on average. Its competing phases and elements may have used any of our builds. Put on one zero, their energies agreed within 0.13 meV per atom in nine of ten, but about one magnetic run in fifty ended in another state."}, "notes": ["A learned potential took the relaxation's first steps, and DFT finished it. No distortion of lower symmetry was looked for, except any that an order of spins or orbitals brings, so the crystal may be unstable against one.", "The values with spin–orbit coupling rest on a further run, with no atom moved. All the others leave it out.", "The hull is built from a list of measured and predicted phases of these elements, in the same method. Most of those were relaxed by a learned potential and then loosely by DFT, which in a few left the potential's cell as it was.", "In our tests the cohesive energies of 22 transition metals missed by 0.4 eV per atom on average, and a compound carries its elements' errors in proportion.", "The states at the Fermi level are averaged over about 0.1 eV.", "A label such as Mg1 counts that element's sites, in the structure's order.", "The formation energy is relative to hcp Mg, fcc Au and hcp Zn.", "Our list of phases has no other structure of this formula, so none was compared."], "values": {"formation_energy_eV_per_atom": -0.258, "energy_above_hull_meV_per_atom": 81, "cohesive_energy_eV_per_atom": 2.17, "band_gap_eV": 0.0, "states_at_fermi_level_per_eV_per_atom": 0.29, "unenhanced_sommerfeld_coefficient_mJ_per_K2_per_mol_of_atoms": 0.68, "density_g_per_cm3": 6.37, "volume_Å3_per_atom": 17.4, "magnetic_order": "none", "formation_energy_with_spin_orbit_eV_per_atom": -0.262, "band_gap_with_spin_orbit_eV": 0.0, "states_at_fermi_level_with_spin_orbit_per_eV_per_atom": 0.29, "dimensions_of_bonding": 3, "is_polar": false, "nearest_neighbours_Å": {"Mg–Au": 2.81, "Mg–Zn": 2.83}, "neighbours": {"Mg1": "8 Zn at 2.83 Å and 2 Mg at 3.15 Å", "Mg2": "4 Au at 2.81 Å, 4 Zn at 2.84 Å and 2 Mg at 3.06 and 3.15 Å", "Au": "8 Mg at 2.81 Å and 2 Zn at 3.12 Å", "Zn": "8 Mg (4 at 2.83 and 4 at 2.84 Å), 1 Au at 3.12 Å and 1 Zn at 3.12 Å"}, "shortest_distances_of_other_pairs_Å": {"Au–Au": 3.34}, "lowest_mixture_of_other_formulas": [{"formula": "MgZn2", "space_group": "P6_3/mmc", "share_of_atoms": 0.5, "formation_energy_eV_per_atom": -0.165, "structure_is_from": "the Materials Project"}, {"formula": "Mg2Au", "space_group": "Pnma", "share_of_atoms": 0.5, "formation_energy_eV_per_atom": -0.512}], "energy_above_that_mixture_meV_per_atom": 81}, "structure": {"cell": {"a": 3.341, "c": 9.355}, "sites": [["Mg", "1a", 0, 0, 0], ["Mg", "2g", 0, 0, 0.3364], ["Au", "1d", 0.5, 0.5, 0.5], ["Zn", "2h", 0.5, 0.5, 0.167]], "relaxed_in": "r²SCAN", "before_relaxation": {"source": "a calculated one from the Alexandria database", "space_group": "P4/mmm", "cell": {"a": 3.357, "c": 9.582}, "sites": [["Mg", "1a", 0, 0, 0], ["Mg", "2g", 0, 0, 0.3345], ["Au", "1d", 0.5, 0.5, 0.5], ["Zn", "2h", 0.5, 0.5, 0.1625]]}}, "notes_on_the_results": {"notes": ["No lower state came from starting with parallel spins."]}, "run_times": {"relaxation_and_ground_state": ["The learned potential PET-MAD, first guess at the structure, which DFT may not use (6 atoms): 11 s on 4 vCPUs (AMD EPYC).", "r²SCAN single point, 5 runs (6 atoms): from 6 s (100 k-points, spin-polarised) to 7 s (864 k-points) on 4 vCPUs (AMD EPYC), summing to 33 s.", "r²SCAN relaxation (6 atoms, 384 k-points, 7 steps): 13 s on 4 vCPUs (AMD EPYC).", "r²SCAN relaxation (6 atoms, 864 k-points, 4 steps): 8 s on 16 vCPUs (AMD EPYC).", "r²SCAN single point with band energies (6 atoms, 432 k-points, bands at 205 k-points): 12 s on 4 vCPUs (AMD EPYC).", "r²SCAN single point with density of states (6 atoms, 243 k-points, 1,944-point k-mesh for the density of states): 7 s on 4 vCPUs (AMD EPYC).", "r²SCAN+SOC single point with density of states (6 atoms, 243 k-points, 1,944-point k-mesh for the density of states): 8 s on 16 vCPUs (AMD EPYC).", "Together these used 9.3 vCPU-minutes."]}}